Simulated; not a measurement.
{"formula": "CsCdAsS3", "space_group": "P2_1/c", "property": "band gap", "method": {"name": "HSE06, without phonons or spin–orbit coupling, but for the values that name the coupling", "program": "dft", "known_error": "In our tests on 150 semiconductors to which it gave 1 to 4 eV, HSE06 missed the measured gap by 0.3 eV on average, and was up to about 1 eV too narrow in ionic ones."}, "notes": ["Coordinates of k are in the reciprocal axes of the conventional cell."], "values": {"band_gap_eV": 3.53, "gap_type": "indirect", "valence_top_at": "Γ", "conduction_bottom_at": "zone-boundary point k = (0, 0.5, 0.5)", "least_direct_gap_eV": 3.63, "least_direct_gap_at": "Γ", "band_gap_with_spin_orbit_eV": 3.52}, "structure": {"cell": {"a": 10.201, "b": 6.622, "c": 13.987, "beta": 131.75}, "sites": [["Cs", "4e", 0.105, 0.201, 0.1792], ["Cd", "4e", 0.4852, 0.1812, 0.1446], ["As", "4e", 0.4043, 0.659, 0.0368], ["S", "4e", 0.2226, 0.0962, 0.4812], ["S", "4e", 0.2661, 0.6739, 0.3531], ["S", "4e", 0.34, 0.6379, 0.6343]], "relaxed_in": "r²SCAN+rVV10", "starting_structure": "a measured one from the Crystallography Open Database"}, "ground_state": {"method": "r²SCAN+rVV10", "program": "dft", "energy_above_hull_meV_per_atom": 0, "band_gap_eV": 2.92, "magnetic_order": "none"}, "notes_on_the_results": {"notes": ["The gap with spin–orbit coupling is HSE06's, less the 0.01 eV that the coupling takes from the gap in r²SCAN on this structure."]}, "run_times": {"this_property": ["HSE06 single point with band energies (24 atoms, 18 k-points, bands at 7 k-points): 35 s on 32 vCPUs (AMD EPYC).", "r²SCAN single point (24 atoms, 18 k-points): 21 s on 4 vCPUs (AMD EPYC).", "r²SCAN single point (24 atoms, 54 k-points): 12 s on 16 vCPUs (AMD EPYC).", "r²SCAN single point with band energies, 6 runs (24 atoms, 18 k-points): from 11 s (bands at 15 k-points) to 25 s (bands at 59 k-points) on 16 vCPUs (AMD EPYC), summing to 1.7 min.", "r²SCAN+SOC single point with band energies (24 atoms, 18 k-points, with a search for the band edges over many further k-points): 43 s on 16 vCPUs (AMD EPYC).", "Together these used 61 vCPU-minutes.", "Of these, the runs added for a study of the band edges with spin–orbit coupling (methods run: r²SCAN, r²SCAN+SOC) used 43 vCPU-minutes.", "A calculation may also rest on runs that weren't added for it."]}}